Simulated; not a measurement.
{"material": "amorphous Zr₅₃Al₃₆Ta₁₁ oxide", "nominal_atomic_percent": {"Al": 12.52, "O": 65.22, "Ta": 3.83, "Zr": 18.43}, "how_its_cells_were_made": "The learned potential PET-MAD-S 1.6 cooled 6 melts of about 98 atoms (starting temperature 3800 to 3900 K) at 83 to 86 K/ps, with its pressure corrected to DFT's, to 45% of their starting temperature, and then to 300 K in a few ps. VASP, in r²SCAN+rVV10 without spin, then relaxed each glass's atoms and volume at 0 K. Springs kept the hot anions from pairing. So fast a quench leaves more disorder than a real glass has, and the composition may really crystallise or unmix.", "cell": "Number 2 of 6. One cell's values scatter about the glass's.", "atoms_in_the_cell": {"Al": 12, "O": 64, "Ta": 4, "Zr": 18}, "structure": {"method": "A learned potential's quench, last relaxed in r²SCAN+rVV10 by our DFT code.", "cubic_cell_side_angstrom": 10.667, "positions_angstrom": {"Al": [[3.75, 3.29, 7.81], [3.69, 8.84, 9.29], [1.18, 6.85, 5.93], [1.3, 3.69, 10.23], [1.58, 9.24, 6.91], [6.2, 2.26, 8.31], [1.69, 10.25, 3.69], [8.34, 3.97, 5.43], [2.28, 1.41, 5.71], [2.47, 0.56, 0.45], [3.78, 8.44, 4.83], [10.24, 7.52, 3.85]], "O": [[0.37, 5.12, 8.93], [6.82, 6.1, 3.61], [1.76, 5.27, 6.34], [4.64, 7.42, 1.07], [9.75, 3.72, 6.35], [7.47, 3.58, 8.61], [3.34, 5.64, 2.49], [10.48, 2.79, 9.35], [1.47, 0.12, 1.91], [1.88, 2.22, 0.49], [2.96, 9.76, 7.94], [1.7, 10.35, 5.52], [7.72, 2.84, 1.46], [7.37, 5.31, 5.98], [8.84, 0.9, 9.53], [5.72, 3.4, 6.89], [6.27, 6.15, 9.61], [8.57, 4.99, 0.17], [3.28, 7.16, 9.32], [4.28, 3.62, 0.18], [5.91, 2.1, 3.1], [6.7, 0.63, 7.73], [8.6, 3.97, 3.67], [8.52, 8.16, 3.76], [10.17, 7.32, 5.61], [9.92, 6.26, 2.58], [1.06, 1.71, 7.08], [4.46, 1.72, 8.27], [4.39, 6.81, 4.48], [0.97, 10.55, 10.13], [7.44, 2.39, 5.12], [9.07, 9.56, 1.17], [4.61, 4.74, 8.49], [7.62, 7.27, 1.34], [3.07, 3.16, 6.05], [1.3, 7.43, 0.98], [5.9, 5.0, 1.53], [7.83, 8.5, 6.31], [10.14, 7.73, 9.94], [7.65, 0.11, 3.27], [5.85, 8.43, 3.08], [5.59, 6.75, 6.98], [0.42, 8.98, 3.19], [1.36, 6.49, 4.06], [2.46, 8.04, 5.87], [2.2, 5.22, 0.09], [0.91, 7.6, 7.66], [4.73, 4.25, 4.2], [10.53, 9.83, 7.47], [6.49, 1.83, 10.11], [1.91, 1.45, 3.95], [6.39, 9.92, 0.93], [2.28, 3.42, 8.73], [9.79, 1.67, 2.82], [4.14, 0.96, 5.63], [0.25, 3.98, 1.17], [5.16, 9.07, 5.74], [8.03, 8.78, 9.07], [3.31, 9.4, 3.4], [4.13, 0.87, 1.24], [8.32, 6.31, 8.11], [3.17, 9.54, 0.15], [5.3, 9.47, 9.01], [1.62, 3.95, 3.4]], "Ta": [[5.12, 6.37, 2.64], [7.97, 1.99, 3.25], [7.69, 9.06, 2.38], [6.45, 5.33, 7.77]], "Zr": [[4.37, 5.58, 10.37], [0.73, 3.82, 7.37], [8.56, 2.99, 10.16], [8.2, 6.9, 10.08], [0.34, 9.19, 1.05], [5.44, 2.46, 1.09], [1.23, 5.62, 2.05], [0.95, 2.32, 2.37], [5.27, 2.59, 5.04], [0.0, 0.78, 8.65], [1.24, 6.75, 9.56], [9.33, 8.06, 7.44], [2.89, 4.95, 4.58], [8.1, 5.27, 2.18], [7.1, 10.36, 9.65], [6.59, 7.38, 5.31], [4.89, 10.49, 7.19], [4.54, 9.48, 1.7]]}}, "density": {"method": "The volume that VASP's r²SCAN+rVV10 gave after the learned potential's quench.", "known_error": "It was 4% from the measured density (root mean square) in 45 oxide glasses and dense films.", "g_per_cm3": 5.08}, "thermal_conductivity": {"method": "Calculated by the harmonic theory of Allen and Feldman, in r²SCAN+rVV10 without spin, by our plane-wave PAW DFT code. That relaxed the cell's atoms again at its volume, to 0.003 eV/Å, and found its force constants by perturbation theory, at 500 eV and Γ. They were interpolated to 4×4×4 wavevectors, with the long-ranged forces of the Born charges. A mode's diffusivity sums its couplings to the others by the heat flux, and we gave that sum's delta function a Gaussian's standard deviation of 1.3 meV, which is four spacings of the lower half of the modes. The modes have Bose–Einstein statistics, and the structure is frozen at every temperature. Anharmonicity, the long free paths of sound waves, any electrons' heat and a film's interfaces are left out.", "known_error": "It usually reads low, and it failed its check on films. For about 55 bulk oxide glasses at room temperature, it gave a median 0.8 of the measured value, and 0.65 to 1.1 for eight in ten. About a quarter of those were measured as diffusivities, which we multiplied by our own heat capacities. For 19 oxide and nitride films the median was 0.8 too, but that range was 0.5 to 1.6, and it predicted the changes between one laboratory's films no better than assuming none. In–Zn and In–Ga–Zn oxides read 0.45 to 0.75, and no oxide of Hf or Zr could be checked. Other temperatures are nearly unchecked, and the cold values can be much lower still, as Si₃N₄'s was at 100 K.", "at_300_k_w_per_m_k": 0.975, "along_x_y_and_z_at_300_k_w_per_m_k": [0.96, 0.972, 0.992], "by_temperature_w_per_m_k": {"100 K": 0.442, "150 K": 0.64, "200 K": 0.789, "250 K": 0.897, "300 K": 0.975, "400 K": 1.07, "500 K": 1.13, "600 K": 1.16}}, "dielectric_response": {"method": "Perturbation theory in r²SCAN+rVV10 by our DFT code, on a shifted 2×2×2 mesh, with the ions' part from the harmonic modes at Γ. One soft mode can dominate that part in a cell.", "known_error": "These weren't themselves checked against measurements. In 356 oxide cells both constants were a median 2% above those of a method in VASP, whose static constant erred by about 25% against measured oxides. That one was 1.6 to 1.8 times too high for five of nine films with much La or Zr, and only 0.4 to 0.6 of the four highest measured constants, those of Nb₂O₅, SrTa₂O₆, LaLuO₃ and a bismuth borate.", "electronic_dielectric_constant": 3.99, "static_dielectric_constant": 19.1, "mean_born_charges_e": {"Al": 3.01, "O": -2.34, "Ta": 5.88, "Zr": 5.0}}, "run_times": ["r²SCAN+rVV10 relaxation, perturbation theory with a field and Allen–Feldman sums in our DFT code (98 atoms): 462 s on 16 vCPUs (AMD EPYC)."]}